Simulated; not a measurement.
{"formula": "TiSn7O16", "space_group": "Immm", "property": "band gap", "method": {"name": "HSE06, without phonons or spin–orbit coupling, but for the values that name the coupling", "program": "dft", "known_error": "In our tests on 25 oxides of early transition metals to which it gave 2 to 4 eV, HSE06 missed the measured gap, mostly an edge of absorption, by 0.4 eV on average, and was usually too wide."}, "notes": ["Whether the gap is direct is left open, since the calculated cell is nearly 4 copies of a smaller one, whose bands it folds together.", "The change that spin–orbit coupling makes to the gap is from HSE06 made self-consistent with it."], "structure": {"cell": {"a": 6.7, "b": 6.708, "c": 12.692}, "sites": [["Ti", "2a", 0, 0, 0], ["Sn", "2c", 0.5, 0.5, 0], ["Sn", "4i", 0, 0, 0.2474], ["Sn", "4j", 0.5, 0, 0.1236], ["Sn", "4j", 0.5, 0, 0.3757], ["O", "4e", 0.2988, 0, 0], ["O", "4f", 0.1955, 0.5, 0], ["O", "8l", 0, 0.1904, 0.1189], ["O", "8l", 0, 0.1944, 0.374], ["O", "8m", 0.3058, 0, 0.2499]], "relaxed_in": "r²SCAN", "starting_structure": "an ordered model of a disordered alloy, made by putting other elements into a structure from the Materials Project or the Crystallography Open Database and relaxing it with the learned potential PET-OMat"}, "values": {"band_gap_eV": 3.39, "gap_type": null, "least_direct_gap_eV": null, "band_gap_with_spin_orbit_eV": 3.39}, "ground_state": {"method": "r²SCAN", "program": "dft", "energy_above_hull_meV_per_atom": 15, "band_gap_eV": 2.33, "band_gap_with_spin_orbit_eV": 2.33, "magnetic_order": "none"}, "run_times": {"this_property": ["HSE06 single point with band energies (24 atoms, 32 k-points, bands at 2 k-points): 34 s on 16 vCPUs (AMD EPYC).", "HSE06 single point (24 atoms, 16 k-points): 13 s on 16 vCPUs (AMD EPYC).", "HSE06+SOC single point (24 atoms, 16 k-points): 86 s on 16 vCPUs (AMD EPYC).", "Together these used 35 vCPU-minutes."]}}